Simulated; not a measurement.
{"formula": "CsK2CrO4", "space_group": "I-42m", "property": "orbital make-up of the electronic states", "method": {"name": "r²SCAN+U (U = 1 eV on Cr), with Löwdin's projections of the states", "program": "our DFT code", "known_error": "In our tests on eleven compounds of Cr to Ni, VASP's U, which acts on other orbitals than our DFT code's, gave the d states 1 to 9 points more of the valence edge, in one made the lowest empty state another band's, and moved the d states' centre up by up to 0.4 eV and the anion's p down by up to 0.6 in the five where those were compared, while another choice of orbitals often changes a share by 10 to 60% of itself."}, "notes": ["Our DFT code projects the states on free atoms' orbitals, made orthogonal by Löwdin's method, and our own script averages over energy, so counts and shares are approximate.", "A shell's centre is the mean energy of the middle 80% of its filled states, over all its element's atoms, and its marks are the means around their 10% and 90% points. Its count includes its share of the bonds, so a formally empty shell has one too.", "What a shell has below the lowest energy that is counted, as in the 2s bands of N, O and F, is left out, so its count can be short.", "Energies are from the valence-band top, and states are counted down to −12 eV, or −17 for Cs 5p and K 3p. A shell may have gaps between its marks, so its centre is a mean and needn't be a level. Weight in a distant band can pull a mark far out, and the centre too.", "The U lowers the filled states of the shell that it acts on and raises the empty ones, so these figures depend on its size.", "The shares of the highest filled and the lowest empty state are means over any states that are degenerate with them. Those within 0.3 eV can differ, since a flatter band nearby can outweigh that state.", "The rest of the states lies in shells that aren't named, such as most elements' outer s, or in no orbital, as between the atoms. Most metals' empty p shells aren't projected on, so their neighbours' counts and shares take in part of that weight.", "The empty d shell of Cs isn't projected on, so the other atoms' shares take in part of that weight.", "These states are calculated without spin–orbit coupling, which would split Cs 5p.", "The remaining notes are on the crystal's structure and ground state.", "r²SCAN+U can choose the wrong magnetic order, or give one to a crystal that really has none."], "caution": "The crystal's structure or ground state is in some doubt; see the notes after the results.", "structure": {"cell": {"a": 6.396, "c": 7.712}, "sites": [["Cs", "2a", 0, 0, 0], ["K", "4d", 0, 0.5, 0.25], ["Cr", "2b", 0, 0, 0.5], ["O", "8i", 0.1585, 0.1585, 0.38]], "relaxed_in": "r²SCAN+U (U = 1 eV on Cr)", "starting_structure": "a calculated one, made by putting other elements into a structure from the Materials Project or the Crystallography Open Database and relaxing it with the learned potential PET-OMat"}, "values": {"filled_shells": {"Cs 5p": {"electrons_per_atom": 5.9, "centre_eV": -9.42, "lower_mark_eV": -9.5, "upper_mark_eV": -9.2}, "K 3p": {"electrons_per_atom": 5.9, "centre_eV": -14.2, "lower_mark_eV": -14.4, "upper_mark_eV": -14.1}, "Cr 3d": {"electrons_per_atom": 3.9, "centre_eV": -4.92, "lower_mark_eV": -5.4, "upper_mark_eV": -1.8}, "O 2p": {"electrons_per_atom": 5.0, "centre_eV": -3.79, "lower_mark_eV": -5.2, "upper_mark_eV": -2.5}}, "shares_within_0.3_eV_of_the_valence_band_top_percent": {"O 2p": 47, "Cr 3d": 45, "the rest": 8}, "shares_within_0.3_eV_of_the_conduction_band_bottom_percent": {"Cr 3d": 54, "O 2p": 37, "the rest": 9}, "shares_of_the_highest_filled_state_percent": {"O 2p": 50, "Cr 3d": 44, "the rest": 6}, "shares_of_the_lowest_empty_state_percent": {"Cr 3d": 53, "O 2p": 28, "the rest": 19}, "other_spins_edge_below_the_valence_band_top_eV": 2.39, "other_spins_edge_above_the_conduction_band_bottom_eV": 0.86, "top_and_bottom_have_opposite_spins": false}, "ground_state": {"method": "r²SCAN+U", "program": "our DFT code", "energy_above_hull_meV_per_atom": 29, "magnetic_order": "ferromagnetic", "kind_of_order_is_decided_in_this_method": false}, "notes_on_the_results": {"notes": ["The highest energy at which Cs 5p holds most of the states is −9.27 eV, and the next band begins 3.70 eV above that. The highest energy at which K 3p holds most of the states is −14.02 eV, and the next band begins 4.50 eV above that.", "The remaining notes are on the crystal's structure and ground state.", "The magnetic order is undecided, since the lowest states are too close to rank with confidence.", "The gap depends on the order: in r²SCAN+U and on the same k-points, another state, with opposed spins and no net moment, has a gap that is 0.17 eV wider.", "The electrons with a U may settle in several states, and this is the lowest that a search found in this cell.", "In our tests on oxides of tetravalent or pentavalent Cr, so narrow a gap in r²SCAN with a U was typically a quarter of HSE06's. So it may be several times too narrow, though the only one that we could set against measurement was too wide."]}, "run_times": {"this_property": ["Our DFT code, r²SCAN+U single point with density of states (8 atoms, 7×7×7 k-mesh, 12×12×12 k-mesh for the density of states, spin-polarised): 70 s on 16 vCPUs (Intel Xeon)."]}}